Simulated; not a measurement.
{"formula": "NbCuSi", "space_group": "P4/nmm", "property": "optical response and colour of a metal", "method": {"name": "r²SCAN", "program": "dft", "known_error": "In our tests on 21 metals, its reflectance near 633 nm missed the measured one by 4 percentage points in the median, but by 19 to 28 in copper, TiN and AuAl₂, and in an earlier test by 38 in VN."}, "notes": ["The spectrum is that of independent particles, without local fields or spin–orbit coupling. The free electrons' damping isn't calculated, but taken as 0.1 eV. The transitions between bands are smeared by 0.1 eV, and their lifetimes, which would smooth peaks and dips, are left out.", "A reflectance is a flat surface's at normal incidence, and the colour is that of its mirror reflection in daylight. They and ε are means over polarisations. The film is free-standing and has that mean ε, and the sunlight is AM1.5G. The sphere is far smaller than the wavelength, and a value for a range is a mean over photon energy. The dip is the lowest clear local minimum from 390 to 750 nm, and its place is only rough.", "r²SCAN puts the filled d bands of Cu too high, so any transitions from them begin too low, in a true metal by some tenths of an eV.", "The lowest plasmon is taken as the first energy at which ε₁ rises through zero with an ε₂ under 2, or under 5 if that zero is sharp. The strongest peak of energy loss can lie far higher. Over 8 eV ε₁ often grazes zero, so the plasmon can be many eV wide, and another zero could have counted. Its energy hasn't been tested against measurement."], "values": {"unscreened_plasma_energy_of_free_electrons_eV": 2.47, "polarisation_of_plasmon_and_onset": "none, as they are those of the mean ε", "lowest_plasmon_eV": 20.11, "interband_onset_eV": null, "reflectance_percent": {"450 nm": 49, "550 nm": 50, "633 nm": 52, "650 nm": 52}, "permittivity_at_633_nm": {"ε1": 5.2, "ε2": 22}, "dip_in_reflectance": {"wavelength_nm": 480, "reflectance_percent": 47}, "interband_ε2": {"0.5 eV": 54, "0.75 eV": 44, "1 eV": 41, "1.25 eV": 36, "1.5 eV": 27, "2 eV": 22, "3 eV": 20, "5 eV": 8.9}, "colour_CIELAB": {"L*": 76, "a*": 2, "b*": 1, "C*": 2}, "sunlight_absorbed_by_an_opaque_piece_percent": 45, "daylight_through_a_10_nm_film_percent": 23, "width_of_hyperbolic_range_eV": 0.0, "absorption_of_a_small_sphere_in_water_um2_per_um3": {"400 to 700 nm": 11, "700 to 1350 nm": 4.5}, "mean_interband_ε2_from_800_to_2500_nm": 39}, "structure": {"origin_choice": 2, "cell": {"a": 3.561, "c": 6.589}, "sites": [["Nb", "2c", 0.25, 0.25, 0.3625], ["Cu", "2a", 0.75, 0.25, 0], ["Si", "2c", 0.25, 0.25, 0.7597]], "relaxed_in": "r²SCAN", "starting_structure": "a calculated one from the Open Quantum Materials Database"}, "ground_state": {"method": "r²SCAN", "program": "dft", "energy_above_hull_meV_per_atom": 0, "magnetic_order": "none"}, "notes_on_the_results": {"notes": ["The mean ε₁ first rises through zero at 0.28 eV, but with an ε₂ of 82 that is too damped to count as a plasmon. The lowest zero that is sharp, or has little loss, is the plasmon at 20.11 eV.", "Up to 8 eV, the mean ε₂ of the transitions between bands has a local peak of 15 at 4.6 eV. It is already over 1 at 0.3 eV, the lowest energy that is looked at, so no onset is given. A clear window, in which it stays under 1 just above the plasmon, is looked for only where the plasmon lies under 5 eV.", "The absorption of a small sphere of it in water has no strong, clear peak between 0.5 and 5 eV, but rises to 55 μm² per μm³ by 5 eV. The sphere's plasmon needs ε₁ near −3.5 and a small ε₂.", "From 4.78 eV to 6.50 eV, ε₁ is negative for one polarisation and positive for another, and that is the widest of several such stretches. But to count as hyperbolic it has to be larger in size than ε₂ in both, and no such range is 0.05 eV wide. Within that stretch it comes nearest at 5.09 eV, where ε is −1.9 + 8.6i across c and 1.9 + 8.7i along c."]}, "run_times": {"this_property": ["r²SCAN single point with independent-particle optics (6 atoms, 720 k-points, 37 empty bands, k·p interpolation between the k-points): 8.6 min on 4 vCPUs (AMD EPYC)."]}}